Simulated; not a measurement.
{"formula": "Y2S3", "space_group": "P2_1/m", "property": "relaxed structure and ground state", "method": {"name": "vdW-DF2", "program": "VASP 6.6.1", "in_general": "The crystal is relaxed with density functional theory in VASP, a plane-wave PAW code, using vdW-DF2, a nonlocal van der Waals functional, with spin. DFT starts from a learned potential's guess (PET-MAD or PET-OMat) where that lies near the starting structure, and from the starting structure too where the guess goes far. A few collinear magnetic orders are tried wherever a moment survives, and the relaxation keeps the starting symmetry unless such an order lowers it. All this is at 0 K, for perfectly ordered crystals, without zero-point energy, spin–orbit coupling or a Hubbard U. VASP gives the energies, forces and stresses, and our own optimiser moves the atoms and the cell, with the stress corrected for the finite cutoff."}, "values": {"volume_Å3_per_atom": 25.4, "density_g_per_cm3": 3.58, "formation_energy_eV_per_atom": -2.31, "band_gap_eV": 1.7, "least_direct_gap_eV": 1.7, "magnetic_order": "none"}, "structure": {"cell": {"a": 10.361, "b": 4.109, "c": 18.101, "beta": 98.59}, "sites": [["Y", "2e", 0.0096, 0.25, 0.1], ["Y", "2e", 0.3123, 0.25, 0.481], ["Y", "2e", 0.3131, 0.25, 0.7797], ["Y", "2e", 0.3758, 0.25, 0.0705], ["Y", "2e", 0.6725, 0.25, 0.7179], ["Y", "2e", 0.9509, 0.25, 0.3855], ["S", "2e", 0.1337, 0.25, 0.9701], ["S", "2e", 0.181, 0.25, 0.3199], ["S", "2e", 0.2295, 0.25, 0.6287], ["S", "2e", 0.4493, 0.25, 0.9246], ["S", "2e", 0.4914, 0.25, 0.2322], ["S", "2e", 0.5495, 0.25, 0.5761], ["S", "2e", 0.793, 0.25, 0.8666], ["S", "2e", 0.8603, 0.25, 0.2159], ["S", "2e", 0.8829, 0.25, 0.5311]], "relaxed_in": "vdW-DF2", "starting_structure": "a measured one from the Crystallography Open Database", "before_relaxation": {"space_group": "P2_1/m", "cell": {"a": 10.174, "b": 4.011, "c": 17.523, "beta": 98.6}, "sites": [["Y", "2e", 0.0132, 0.25, 0.102], ["Y", "2e", 0.3111, 0.25, 0.4797], ["Y", "2e", 0.3131, 0.25, 0.7798], ["Y", "2e", 0.375, 0.25, 0.0699], ["Y", "2e", 0.6711, 0.25, 0.719], ["Y", "2e", 0.9507, 0.25, 0.3847], ["S", "2e", 0.1337, 0.25, 0.9683], ["S", "2e", 0.1794, 0.25, 0.3155], ["S", "2e", 0.2326, 0.25, 0.6269], ["S", "2e", 0.4486, 0.25, 0.9243], ["S", "2e", 0.4923, 0.25, 0.232], ["S", "2e", 0.5495, 0.25, 0.5758], ["S", "2e", 0.7891, 0.25, 0.8698], ["S", "2e", 0.8629, 0.25, 0.2183], ["S", "2e", 0.8847, 0.25, 0.5333]]}}, "measured": ["Measured at 293 K: a = 10.174 Å, b = 4.011 Å, c = 17.523 Å and β = 98.60° (European Journal of Solid State and Inorganic Chemistry 29, 1015, 1992; COD 4030479). The relaxed volume is 7.8% larger. In the measured cell, the relaxed fractional coordinates put every atom within 0.08 Å of its measured place."], "notes_on_the_results": {"notes": ["Relaxed Y₂S₃: space group P2_1/m, 30 atoms in the primitive cell, 25.40 Å³ per atom, 3.58 g/cm³", "Neighbours: Y1 and Y3 have 6 S at 2.73 to 2.92 Å [YS₆ octahedron, angles 77 to 107°]. Y2 and Y6 have 7 S at 2.76 to 3.07 Å. Y4 has 7 S at 2.73 to 3.03 Å. Y5 has 6 S at 2.69 to 2.89 Å [YS₆ octahedron, angles 84 to 99°]. S1, S2 and S3 have 4 Y at 2.70 to 3.03 Å. S4 and S6 have 4 Y at 2.69 to 2.86 Å. S5 and S7 have 5 Y at 2.79 to 3.03 Å. S8 has 4 Y (2 at 2.74, 1 at 2.79 and 1 at 3.07 Å). S9 has 5 Y (1 at 2.83, 2 at 2.87 and 2 at 2.95 Å). The shortest Y–Y distance is 3.88 Å.", "Formation energy: −2.310 eV per atom, from hcp Y (space group P6_3/mmc) and orthorhombic S₈ (space group Fddd).", "Magnetism: no moments survive from a start with parallel spins.", "Band gap (vdW-DF2): 1.70 eV, direct, at Γ."]}, "run_times": {"this_calculation": ["VASP, vdW-DF2 single point, 2 runs (30 atoms): 5.1 min (8 k-points, spin-polarised, light settings) and 30 min (30 k-points) on 32 vCPUs (AMD EPYC).", "The learned potential PET-OMat, finite-difference Hessian to precondition DFT's relaxation (30 atoms): 16 s on 4 vCPUs (AMD EPYC).", "VASP, vdW-DF2 relaxation (30 atoms, 8 k-points, 8 steps): 29 min on 32 vCPUs (Intel Xeon).", "VASP, vdW-DF2 single point with band energies (30 atoms, 12 k-points, bands at 57 k-points): 7.8 min on 32 vCPUs (AMD EPYC).", "Together these used 38 vCPU-hours."]}}